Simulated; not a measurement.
{"series": "Ions by the loss of Cl from AlClIₙ, in the gas", "what_changes": "the number of I ligands, n", "about": "These values are gathered from the members' own records, and the series may have further members that aren't given here. A pair of members is compared in the methods that have both. The methods disagree on it if two put it in opposite orders, each by more than any stated margin, and it's otherwise too close to tell if one is within that margin. Signs are counted likewise. A percentage is null where the mean size is within the margin. Agreement between methods doesn't show that they're right.", "quantities": [{"quantity": "the threshold at 0 K of dissociative attachment, with the electron on what is lost, in eV", "methods_and_checks": ["A threshold is the least energy that an electron has to bring for the parts at rest, with no barrier or resonance calculated, and a negative one means that the step gives out energy. Single points in PySCF, in a triple-zeta basis with diffuse functions (quadruple zeta for CCSD(T)), on ωB97X-D3(BJ) structures, with a shared spin–orbit shift and, unless the value is vertical, zero-point energy. A member may never have been made. Each ion has the lowest form that any start reached. Other isomers weren't searched for, and may lie lower. Thresholds of attachment aren't checked against measurements."], "members": [{"member": "e⁻ + AlCl → Al + Cl⁻", "ωB97M-V": 1.72, "PBE0-D3(BJ)": 1.58, "r²SCAN-D4": 1.57, "B2GP-PLYP-D3(BJ)": 1.64, "CCSD(T)": 1.65}, {"member": "e⁻ + AlClI → AlI + Cl⁻", "ωB97M-V": -0.64, "PBE0-D3(BJ)": -0.33, "r²SCAN-D4": -0.17, "B2GP-PLYP-D3(BJ)": -0.45, "CCSD(T)": -0.49}], "agreement": {"margin": 0.05, "all methods": {"on_each_member's_sign": {"agree": 2, "disagree": 0}, "on_each_pair's_order": {"agree": 1, "disagree": 0}}, "PBE0-D3(BJ) against ωB97M-V": {"on_each_member's_sign": {"agree": 2, "disagree": 0}, "on_each_pair's_order": {"agree": 1, "disagree": 0}, "mean_difference": 0.085, "mean_absolute_difference_as_percent_of_the_mean_size": 19.1, "mean_absolute_difference_in_changes_between_members_as_percent_of_their_mean_size": 19.1}, "r²SCAN-D4 against ωB97M-V": {"on_each_member's_sign": {"agree": 2, "disagree": 0}, "on_each_pair's_order": {"agree": 1, "disagree": 0}, "mean_difference": 0.16, "mean_absolute_difference_as_percent_of_the_mean_size": 26.3, "mean_absolute_difference_in_changes_between_members_as_percent_of_their_mean_size": 26.3}, "B2GP-PLYP-D3(BJ) against ωB97M-V": {"on_each_member's_sign": {"agree": 2, "disagree": 0}, "on_each_pair's_order": {"agree": 1, "disagree": 0}, "mean_difference": 0.055, "mean_absolute_difference_as_percent_of_the_mean_size": 11.4, "mean_absolute_difference_in_changes_between_members_as_percent_of_their_mean_size": 11.4}, "CCSD(T) against ωB97M-V": {"on_each_member's_sign": {"agree": 2, "disagree": 0}, "on_each_pair's_order": {"agree": 1, "disagree": 0}, "mean_difference": 0.04, "mean_absolute_difference_as_percent_of_the_mean_size": 9.3, "mean_absolute_difference_in_changes_between_members_as_percent_of_their_mean_size": 9.3}}}, {"quantity": "the threshold at 0 K of dissociative ionisation, in eV", "methods_and_checks": ["A threshold is the least energy that an electron has to bring for the parts at rest, with no barrier or resonance calculated, and a negative one means that the step gives out energy. Single points in PySCF, in a triple-zeta basis with diffuse functions (quadruple zeta for CCSD(T)), on ωB97X-D3(BJ) structures, with a shared spin–orbit shift and, unless the value is vertical, zero-point energy. A member may never have been made. Each ion has the lowest form that any start reached. Other isomers weren't searched for, and may lie lower. The check that follows covers only the members that are marked as within it. On 16 measured thresholds of dissociative ionisation (of halomethanes, three hydrides and three carbonyls), ωB97M-V is off by a mean of 0.25 eV (2.1%), which passes the limit of 3% that was set beforehand, as do its trends."], "members": [{"member": "e⁻ + AlCl → Al⁺ + Cl + 2 e⁻", "ωB97M-V": 10.96, "PBE0-D3(BJ)": 11.19, "r²SCAN-D4": 11.31, "B2GP-PLYP-D3(BJ)": 11.03, "CCSD(T)": 11.14}, {"member": "e⁻ + AlClI → AlI⁺ + Cl + 2 e⁻", "ωB97M-V": 11.72, "PBE0-D3(BJ)": 11.82, "r²SCAN-D4": 11.91, "B2GP-PLYP-D3(BJ)": 11.69, "CCSD(T)": 11.77}], "agreement": {"margin": 0.05, "all methods": {"on_each_member's_sign": {"agree": 2, "disagree": 0}, "on_each_pair's_order": {"agree": 1, "disagree": 0}}, "PBE0-D3(BJ) against ωB97M-V": {"on_each_member's_sign": {"agree": 2, "disagree": 0}, "on_each_pair's_order": {"agree": 1, "disagree": 0}, "mean_difference": 0.165, "mean_absolute_difference_as_percent_of_the_mean_size": 1.5, "mean_absolute_difference_in_changes_between_members_as_percent_of_their_mean_size": 17.1}, "r²SCAN-D4 against ωB97M-V": {"on_each_member's_sign": {"agree": 2, "disagree": 0}, "on_each_pair's_order": {"agree": 1, "disagree": 0}, "mean_difference": 0.27, "mean_absolute_difference_as_percent_of_the_mean_size": 2.4, "mean_absolute_difference_in_changes_between_members_as_percent_of_their_mean_size": 21.1}, "B2GP-PLYP-D3(BJ) against ωB97M-V": {"on_each_member's_sign": {"agree": 2, "disagree": 0}, "on_each_pair's_order": {"agree": 1, "disagree": 0}, "mean_difference": 0.02, "mean_absolute_difference_as_percent_of_the_mean_size": 0.4, "mean_absolute_difference_in_changes_between_members_as_percent_of_their_mean_size": 13.2}, "CCSD(T) against ωB97M-V": {"on_each_member's_sign": {"agree": 2, "disagree": 0}, "on_each_pair's_order": {"agree": 1, "disagree": 0}, "mean_difference": 0.115, "mean_absolute_difference_as_percent_of_the_mean_size": 1.0, "mean_absolute_difference_in_changes_between_members_as_percent_of_their_mean_size": 17.1}}}, {"quantity": "the threshold at 0 K of dissociative attachment, with the electron on what remains, in eV", "methods_and_checks": ["A threshold is the least energy that an electron has to bring for the parts at rest, with no barrier or resonance calculated, and a negative one means that the step gives out energy. Single points in PySCF, in a triple-zeta basis with diffuse functions (quadruple zeta for CCSD(T)), on ωB97X-D3(BJ) structures, with a shared spin–orbit shift and, unless the value is vertical, zero-point energy. A member may never have been made. Each ion has the lowest form that any start reached. Other isomers weren't searched for, and may lie lower. Thresholds of attachment aren't checked against measurements."], "members": [{"member": "e⁻ + AlCl → Al⁻ + Cl", "ωB97M-V": 4.98, "PBE0-D3(BJ)": 4.6, "r²SCAN-D4": 4.56, "B2GP-PLYP-D3(BJ)": 4.85, "CCSD(T)": 4.74}, {"member": "e⁻ + AlClI → AlI⁻ + Cl", "ωB97M-V": 2.6, "PBE0-D3(BJ)": 2.6, "r²SCAN-D4": 2.76, "B2GP-PLYP-D3(BJ)": 2.65, "CCSD(T)": 2.55}], "agreement": {"margin": 0.05, "all methods": {"on_each_member's_sign": {"agree": 2, "disagree": 0}, "on_each_pair's_order": {"agree": 1, "disagree": 0}}, "PBE0-D3(BJ) against ωB97M-V": {"on_each_member's_sign": {"agree": 2, "disagree": 0}, "on_each_pair's_order": {"agree": 1, "disagree": 0}, "mean_difference": -0.19, "mean_absolute_difference_as_percent_of_the_mean_size": 5.0, "mean_absolute_difference_in_changes_between_members_as_percent_of_their_mean_size": 16.0}, "r²SCAN-D4 against ωB97M-V": {"on_each_member's_sign": {"agree": 2, "disagree": 0}, "on_each_pair's_order": {"agree": 1, "disagree": 0}, "mean_difference": -0.13, "mean_absolute_difference_as_percent_of_the_mean_size": 7.7, "mean_absolute_difference_in_changes_between_members_as_percent_of_their_mean_size": 24.4}, "B2GP-PLYP-D3(BJ) against ωB97M-V": {"on_each_member's_sign": {"agree": 2, "disagree": 0}, "on_each_pair's_order": {"agree": 1, "disagree": 0}, "mean_difference": -0.04, "mean_absolute_difference_as_percent_of_the_mean_size": 2.4, "mean_absolute_difference_in_changes_between_members_as_percent_of_their_mean_size": 7.6}, "CCSD(T) against ωB97M-V": {"on_each_member's_sign": {"agree": 2, "disagree": 0}, "on_each_pair's_order": {"agree": 1, "disagree": 0}, "mean_difference": -0.145, "mean_absolute_difference_as_percent_of_the_mean_size": 3.8, "mean_absolute_difference_in_changes_between_members_as_percent_of_their_mean_size": 8.0}}}]}